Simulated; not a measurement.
{"formula": "Sc5In", "space_group": "Cm", "property": "altermagnetism and spin splitting", "method": {"name": "r²SCAN", "program": "dft", "known_error": "Its classing of a given order agreed with a second analysis for all 137 antiferromagnets in our tests, so it is as sure as the calculated order and structure."}, "notes": ["The remaining notes are on the crystal's structure and ground state.", "r²SCAN can give a metal moments that are too large, or that the real one lacks, and can choose the wrong order."], "caution": "The crystal's structure or ground state is in some doubt; see the notes after the results.", "values": {"is_altermagnet": false, "largest_spin_moment_within_a_sphere_μB": 0.43}, "structure": {"cell": {"a": 11.817, "b": 3.284, "c": 7.677, "beta": 104.51}, "sites": [["Sc", "2a", 0, 0, 0], ["Sc", "2a", 0.0374, 0, 0.6124], ["Sc", "2a", 0.3172, 0, 0.6723], ["Sc", "2a", 0.3689, 0, 0.272], ["Sc", "2a", 0.6464, 0, 0.3375], ["In", "2a", 0.7153, 0, 0.9494]], "relaxed_in": "r²SCAN", "starting_structure": "a calculated one from the Alexandria database"}, "ground_state": {"method": "r²SCAN", "program": "dft", "energy_above_hull_meV_per_atom": 74, "magnetic_order": "antiferromagnetic"}, "notes_on_the_results": {"notes": ["In the calculated order, spins are parallel out to 3.28 Å, and opposed in all of the Sc1–Sc5 pairs at 5.44 Å and in none at 5.63 Å. That leaves out the Sc atoms with smaller moments. An element's sites are numbered as they come in the structure. The real crystal's pattern can be another.", "It isn't an altermagnet, since a translation takes one spin's atoms to the other's, which makes the two spins' bands the same at every k-point. None of the orders that were searched is one.", "The remaining notes are on the crystal's structure and ground state.", "Another structure of this formula, one from Alexandria in space group Cmmm, lies 25 meV per atom below the crystal."]}}